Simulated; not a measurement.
{"formula": "Sr2AlSbO6", "space_group": "Fm-3m", "property": "lattice thermal conductivity", "of": {"temperature_K": 300}, "method": {"name": "harmonic phonons by finite displacements in r²SCAN", "program": "Our DFT code for the forces and phonopy 4.13 for the interpolation, with our own scripts for the force constants and sums", "known_error": "In our tests of r²SCAN, 11 of 136 crystals with a measured structure had an imaginary mode, and in 7 crystals whose lowest mode was at 20i to 73i cm⁻¹, VASP's lay within 9 cm⁻¹ of it."}, "notes": ["The values leave out spin–orbit coupling.", "The remaining notes are on the crystal's structure and ground state.", "The gap in r²SCAN is typically 20 to 30% too narrow, by our tests."], "caution": "Some of these results are doubtful; see the notes after them.", "values": {"conductivity_W_per_m_K": null}, "structure": {"cell": {"a": 7.771}, "sites": [["Sr", "8c", 0.25, 0.25, 0.25], ["Al", "4a", 0, 0, 0], ["Sb", "4b", 0.5, 0.5, 0.5], ["O", "24e", 0.2464, 0, 0]], "relaxed_in": "r²SCAN", "starting_structure": "a calculated one from the Open Quantum Materials Database"}, "ground_state": {"method": "r²SCAN", "program": "our DFT code", "energy_above_hull_meV_per_atom": 0, "magnetic_order": "none"}, "notes_on_the_results": {"notes": ["No conductivity was calculated, since the Boltzmann equation needs every phonon to be real.", "There are imaginary modes at 1 of the 6 wavevectors that were calculated. The lowest calculated mode is 51i cm⁻¹ at Γ. It has 100% of its kinetic energy on O. O moves furthest. So the crystal would distort at 0 K, unless zero-point motion prevents it. Heat can make such a structure stable, which harmonic phonons can't show."]}, "run_times": {"this_property": ["Our DFT code, r²SCAN single point, 14 runs: from 4 s (10 atoms, 128 k-points) to 85 s (40 atoms, 32 k-points) on 4 vCPUs, summing to 7.3 min.", "Our DFT code, r²SCAN single point, 11 runs (40 atoms, 32 k-points): 14 to 32 s each on 16 vCPUs, summing to 4.1 min.", "Our DFT code, r²SCAN DFPT permittivity and Born charges with their ground state (10 atoms, 5×5×5 k-mesh, further k-points of its own for the field's response): 19 s on 4 vCPUs (Intel Xeon).", "phonopy, phonon spectrum and thermal properties from given force constants (10 atoms): 2 s on 4 vCPUs (AMD EPYC).", "phonopy, phonon density of states from given force constants (10 atoms): 2 s on 4 vCPUs (AMD EPYC).", "Together these used 96 vCPU-minutes."]}}